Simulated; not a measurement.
{"formula": "VFe4Sn", "space_group": "F-43m", "property": "optical response and colour of a metal", "method": {"name": "r²SCAN", "program": "dft", "known_error": "In our tests on 21 metals, its reflectance near 633 nm missed the measured one by 4 percentage points in the median, but by 19 to 28 in copper, TiN and AuAl₂, and in an earlier test by 38 in VN."}, "notes": ["The spectrum is that of independent particles, without local fields or spin–orbit coupling. The free electrons' damping isn't calculated, but taken as 0.1 eV. The transitions between bands are smeared by 0.1 eV, and their lifetimes, which would smooth peaks and dips, are left out.", "A reflectance is a flat surface's at normal incidence, and the colour is that of its mirror reflection in daylight. They and ε are means over polarisations. The film is free-standing and has that mean ε, and the sunlight is AM1.5G. The sphere is far smaller than the wavelength, and a value for a range is a mean over photon energy.", "These are the figures of the magnetic order that is given, and can change much with that order. The plasma energy and colour can be far off if the moments are false.", "The lowest plasmon is taken as the first energy at which ε₁ rises through zero with an ε₂ under 2, or under 5 if that zero is sharp. The strongest peak of energy loss can lie far higher. Over 8 eV ε₁ often grazes zero, so the plasmon can be many eV wide, and another zero could have counted. Its energy hasn't been tested against measurement.", "The remaining notes are on the crystal's structure and ground state.", "r²SCAN puts the magnetic metals Cr, Fe and Co too low in energy beside many of their compounds, so one that has been made can seem unstable, most of all where that element is among its competing phases. r²SCAN puts grey tin, the reference for Sn, about 0.1 eV per atom too far below white tin, the metal (against the real difference in Mehl et al., arXiv:2010.07168). So a metal's formation energy can be about 0.1 eV too high for each Sn atom, as our fit to measured intermetallics also finds, with a wide scatter. That changes its energy above the hull only where elemental Sn is a competing phase.", "r²SCAN can give a metal moments that are too large, or that the real one lacks, and can choose the wrong order."], "structure": {"cell": {"a": 6.936}, "sites": [["V", "4a", 0, 0, 0], ["Fe", "16e", 0.6249, 0.6249, 0.6249], ["Sn", "4c", 0.25, 0.25, 0.25]], "relaxed_in": "r²SCAN", "starting_structure": "a calculated one from the Alexandria database"}, "values": {"unscreened_plasma_energy_of_free_electrons_eV": 2.31, "lowest_plasmon_eV": 15.67, "interband_onset_eV": null, "reflectance_percent": {"450 nm": 56, "550 nm": 56, "633 nm": 62, "650 nm": 63}, "permittivity_at_633_nm": {"ε1": -5.1, "ε2": 26}, "interband_ε2": {"0.5 eV": 36, "0.75 eV": 44, "1 eV": 53, "1.25 eV": 52, "1.5 eV": 39, "2 eV": 25, "3 eV": 16, "5 eV": 7.8}, "plasmonic_quality_−ε1/ε2_at_633_nm": 0.2, "colour_CIELAB": {"L*": 80, "a*": 2, "b*": 1, "C*": 2}, "sunlight_absorbed_by_an_opaque_piece_percent": 39, "daylight_through_a_10_nm_film_percent": 19, "absorption_of_a_small_sphere_in_water_um2_per_um3": {"400 to 700 nm": 13, "700 to 1350 nm": 3.0}, "mean_interband_ε2_from_800_to_2500_nm": 46}, "ground_state": {"method": "r²SCAN", "program": "dft", "energy_above_hull_meV_per_atom": 90, "magnetic_order": "ferrimagnetic"}, "notes_on_the_results": {"notes": ["The mean ε₁ first rises through zero at 0.28 eV, but with an ε₂ of 58 that is too damped to count as a plasmon. The lowest zero that is sharp, or has little loss, is the plasmon at 15.67 eV.", "Up to 8 eV, the mean ε₂ of the transitions between bands has local peaks of 53 at 1.1 eV and 8.4 at 6.6 eV. It is already over 1 at 0.3 eV, the lowest energy that is looked at, so no onset is given. A clear window, in which it stays under 1 just above the plasmon, is looked for only where the plasmon lies under 5 eV.", "The absorption of a small sphere of it in water has no strong, clear peak between 0.5 and 5 eV, but rises to 67 μm² per μm³ by 5 eV. The sphere's plasmon needs ε₁ near −3.5 and a small ε₂."]}, "run_times": {"this_property": ["r²SCAN single point with independent-particle optics (6 atoms, 1,024 k-points, 103 bands, k·p interpolation between the k-points, spin-polarised): 2.6 min on 4 vCPUs (Intel Xeon)."]}}